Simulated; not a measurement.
{"formula": "LaFe2Si2", "space_group": "I4/mmm", "property": "plasma frequency and Fermi velocity", "method": {"name": "r²SCAN", "program": "The DFT code and BoltzTraP2 26.3.1", "known_error": "In our tests on 28 metals, its plasma frequencies missed the measured ones by 13% in the median and were mostly too high, most of all in the magnets Fe and FeSn, at 1.7 and 2.6 times the measured."}, "notes": ["BoltzTraP2 interpolated the bands from 236 irreducible k-points. The sums over the Fermi surface are at 300 K, without spin–orbit coupling, averaged over magnetic domains. The plasma frequency is Drude's, unscreened. All electrons are taken to have one mean free path λ, which isn't calculated. Correlations that make electrons heavier are left out.", "These are the figures of the magnetic order that is given, and can change much with that order.", "The remaining notes are on the crystal's structure and ground state.", "r²SCAN puts the magnetic metals Cr, Fe and Co too low in energy beside many of their compounds, so one that has been made can seem unstable, most of all where that element is among its competing phases.", "r²SCAN can give a metal moments that are too large, or that the real one lacks, and can choose the wrong order."], "caution": "The crystal's structure or ground state is in some doubt; see the notes after the results.", "values": {"plasma_frequency_eV": 2.8, "rms_fermi_velocity_1e5_m_per_s": 3.14, "resistivity_times_mean_free_path_1e-16_ohm_m2": 20.5, "lowest_plasma_frequency_eV": 2.6, "highest_plasma_frequency_eV": 3.17, "resistivity_times_mean_free_path_along_best_axis_1e-16_ohm_m2": 16.4, "resistivity_times_mean_free_path_along_worst_axis_1e-16_ohm_m2": 23.4}, "structure": {"cell": {"a": 4.116, "c": 10.124}, "sites": [["La", "2a", 0, 0, 0], ["Fe", "4d", 0, 0.5, 0.25], ["Si", "4e", 0, 0, 0.3687]], "relaxed_in": "r²SCAN", "starting_structure": "a calculated one from the Materials Project"}, "ground_state": {"method": "r²SCAN", "program": "dft", "energy_above_hull_meV_per_atom": 26, "magnetic_order": "antiferromagnetic"}, "notes_on_the_results": {"notes": ["The plasma frequency is 2.60 eV in the ab plane and 3.17 along c, with a root mean square of 2.80.", "The resistivity times λ is 23.4 × 10⁻¹⁶ Ω m² in the ab plane and 16.4 along c, with a harmonic mean of 20.5.", "The remaining notes are on the crystal's structure and ground state.", "In its magnetic order, a distortion strains the crystal by up to 1.6%, which is averaged out in the structure that is given."]}, "run_times": {"this_property": ["r²SCAN single point with band energies, 3 runs (10 atoms, 560 k-points, spin-polarised): from 12 s (bands at 84 k-points) to 28 s (bands at 320 k-points) on 16 vCPUs (AMD EPYC), summing to 56 s.", "BoltzTraP2, band interpolation and Boltzmann transport, 2 runs (10 atoms, 12 bands): 6 s (84 irreducible k-points) and 6 s (236 irreducible k-points) on 4 vCPUs (AMD EPYC).", "Together these used 16 vCPU-minutes."]}}